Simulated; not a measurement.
{"formula": "CaZn2P2", "space_group": "P-3m1", "property": "relaxed structure and ground state", "method": {"name": "LAK", "program": "VASP 6.6.1", "in_general": "The crystal is relaxed with density functional theory in VASP, a plane-wave PAW code, using LAK, a meta-GGA functional, with spin. DFT starts from a learned potential's guess (PET-MAD or PET-OMat) where that lies near the starting structure, and from the starting structure too where the guess goes far. A few collinear magnetic orders are tried wherever a moment survives, and the relaxation keeps the starting symmetry unless such an order lowers it. All this is at 0 K, for perfectly ordered crystals, without zero-point energy, spin–orbit coupling, a Hubbard U or long-range dispersion forces. VASP gives the energies, forces and stresses, and our own optimiser moves the atoms and the cell, with the stress corrected for the finite cutoff."}, "structure": {"cell": {"a": 4.059, "c": 6.854}, "sites": [["Ca", "1a", 0, 0, 0], ["Zn", "2d", "1/3", "2/3", 0.3672], ["P", "2d", "1/3", "2/3", 0.738]], "relaxed_in": "LAK", "starting_structure": "a measured one from the Crystallography Open Database", "before_relaxation": {"space_group": "P-3m1", "cell": {"a": 4.038, "c": 6.836}, "sites": [["Ca", "1a", 0, 0, 0], ["Zn", "2d", "1/3", "2/3", 0.3682], ["P", "2d", "1/3", "2/3", 0.7394]]}}, "values": {"volume_Å3_per_atom": 19.56, "density_g_per_cm3": 3.95, "formation_energy_eV_per_atom": -0.854, "band_gap_eV": 1.48, "least_direct_gap_eV": 1.78, "magnetic_order": "none"}, "measured": ["Measured at an unlisted temperature: a = 4.038 Å and c = 6.836 Å (Zeitschrift für Naturforschung B 32, 753, 1977; COD 7221217). The relaxed volume is 1.3% larger. In the measured cell, the relaxed fractional coordinates put every atom within 0.01 Å of its measured place."], "notes_on_the_results": {"notes": ["Relaxed CaZn₂P₂: space group P-3m1, 5 atoms in the primitive cell, 19.56 Å³ per atom, 3.95 g/cm³", "Neighbours: Ca has 6 P at 2.95 Å [CaP₆ octahedron, angles 87 to 93°]. Zn has 4 P (3 at 2.45 and 1 at 2.54 Å) and 3 Zn at 2.97 Å [ZnP₄ tetrahedron]. P has 4 Zn (3 at 2.45 and 1 at 2.54 Å) and 3 Ca at 2.95 Å. The shortest Ca–Zn distance is 3.44 Å.", "Formation energy: −0.854 eV per atom, from fcc Ca (space group Fm-3m), hcp Zn (space group P6_3/mmc) and black P (space group Cmce; measured enthalpies usually start from red P or else from white P, which lies higher).", "Magnetism: no moments survive from a start with parallel spins.", "Band gap (LAK): 1.48 eV, indirect, from Γ to M. The least direct gap is 1.78 eV, at Γ."]}, "run_times": {"this_calculation": ["VASP, LAK single point, 2 runs (5 atoms): 58 s (75 k-points, spin-polarised, light settings) and 68 s (243 k-points) on 4 vCPUs (AMD EPYC).", "The learned potential PET-OMat, finite-difference Hessian to precondition DFT's relaxation (5 atoms): 10 s on 4 vCPUs (Intel Xeon).", "VASP, LAK relaxation (5 atoms, 75 k-points, 5 steps): 3.0 min on 4 vCPUs (AMD EPYC).", "VASP, LAK single point with band energies (5 atoms, 144 k-points, bands at 94 k-points): 2.8 min on 4 vCPUs (AMD EPYC).", "Together these used 32 vCPU-minutes."]}}